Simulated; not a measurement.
{"formula": "Fe(BF4)F", "space_group": "C2/c", "property": "magnetic ordering temperature, exchange couplings and magnons", "method": {"name": "r²SCAN+U (U = 2.5 eV on Fe) fit to collinear orders' energies, with a classical Monte Carlo", "program": "The DFT code and UppASD 6.0.2", "known_error": "On oxides and fluorides with a U it was mostly too low, and came within a quarter of the measured ordering temperature for 7 of 9 in our first test but only 1 of 11 in a second, where it gave 0.1 to 2 times the measured one, and it was far too high for a ferromagnetic iodide."}, "notes": ["These values belong to the calculated collinear order, which may well not be the real one, and another order would have others.", "The couplings are from the energies of collinear orders, with the relaxed crystal held. 16 runs were made, in cells of up to 28 atoms. The k-meshes have 30 to 63 points.", "The model leaves out anisotropy, which can hold a collinear order against a small gain.", "The Curie–Weiss temperature is much rougher than an ordering temperature, and can have the wrong sign where couplings compete.", "A coupling's neighbours are the number of such pairs that an atom of its first site has, on average.", "With the same couplings, quantum spins S would have mean-field and Curie–Weiss temperatures (S + 1)/S times as large as these classical ones.", "With a U the couplings and magnons may still be too strong. Classical spins order too low, which can hide that in the temperature.", "The remaining notes are on the crystal's structure and ground state.", "In our tests on five chlorides and bromides, the gap in r²SCAN with a U was up to 1.5 eV too narrow. We have tested no fluoride, whose gap may be several eV too narrow.", "r²SCAN+U can choose the wrong magnetic order, or give one to a crystal that really has none."], "caution": "Some of these results are doubtful; see the notes after them.", "values": {"neel_temperature_K": null, "mean_field_temperature_K": null, "curie_weiss_temperature_K": -73, "model_keeps_the_order": false, "magnon_bandwidth_meV": null, "mean_spins_with_what_they_induce_μB": {"Fe": 4.0}, "chief_couplings": [{"pair": "Fe–Fe", "distance_Å": 3.61, "neighbours": 2, "spins": "opposed", "J_meV": -9.4}, {"pair": "Fe–Fe", "distance_Å": 5.35, "neighbours": 2, "spins": "parallel", "J_meV": -0.07}, {"pair": "Fe–Fe", "distance_Å": 5.35, "neighbours": 2, "spins": "parallel", "J_meV": 0.0}, {"pair": "Fe–Fe", "distance_Å": 5.53, "neighbours": 4, "spins": "opposed", "J_meV": 0.01}, {"pair": "Fe–Fe", "distance_Å": 6.27, "neighbours": 2, "spins": "opposed", "J_meV": -0.02}, {"pair": "Fe–Fe", "distance_Å": 7.23, "neighbours": 2, "spins": "parallel", "J_meV": -0.02}]}, "structure": {"cell": {"a": 6.954, "b": 8.123, "c": 7.227, "beta": 116.09}, "sites": [["Fe", "4a", 0, 0, 0], ["B", "4e", 0, 0.3404, 0.25], ["F", "4e", 0, 0.9189, 0.25], ["F", "8f", 0.0868, 0.2407, 0.147], ["F", "8f", 0.1614, 0.4396, 0.3931]], "relaxed_in": "r²SCAN+U (U = 2.5 eV on Fe)", "starting_structure": "a calculated one from the Alexandria database"}, "ground_state": {"method": "r²SCAN+U", "program": "dft", "energy_above_hull_meV_per_atom": 5, "magnetic_order": "antiferromagnetic"}, "notes_on_the_results": {"notes": ["They are fitted to E = −Σ J e·e over pairs of unit vectors, so a positive J favours parallel spins. There are 7 couplings, out to 7.2 Å, which take in those of longer bonds. Of the couplings, 1 is too small to tell from none, and taken as none. The fit misses the energies by 0.00 meV per spin, where those energies span 19 meV per spin.", "All of one atom's couplings add up to: Fe +18.6 meV. In such a sum each counts as positive where it favours this order. In the model, parallel spins lie 19 meV per spin above this order, with the structure held.", "Cooled in UppASD, the model ends in another collinear order, 0.17 meV per spin below this order. That gain is 1.8% of the cooled state's energy. In that state the Fe–Fe pairs at 5.35 Å that are parallel in this order have a mean cosine of −1.00, and the Fe–Fe pairs at 5.53 Å that are opposed in this order have a mean cosine of +1.00.", "In a classical Monte Carlo (UppASD) the cooled state orders at 11 K, against 73 K in mean field. Since that state isn't the collinear order that was calculated, neither of its temperatures is given as a value. Its couplings of over a twentieth of the strongest join the spins only into chains. The Monte Carlo's figure then rests on what little holds the order together, and on the shape of the sample that was simulated, so it isn't given as a value. Whether and where the real crystal orders would also depend on quantum fluctuations and on the anisotropy, which is left out.", "The remaining notes are on the crystal's structure and ground state.", "The crystal lies 5 meV per atom above another structure of this formula, one from our own calculations in space group P4/n."]}, "run_times": {"this_property": ["r²SCAN+U single point, 15 runs (spin-polarised): from 9 s (14 atoms, 63 k-points) to 16 s (28 atoms, 30 k-points) on 16 vCPUs (AMD EPYC), summing to 3.3 min.", "r²SCAN+U single point (14 atoms, 63 k-points, spin-polarised): 18 s on 4 vCPUs (AMD EPYC).", "UppASD, classical Heisenberg Monte Carlo temperature scan with the model's ground state (2 spins and 14 couplings per cell, supercells of some thousands of spins): 30 s on 16 vCPUs (Intel Xeon).", "Together these used 61 vCPU-minutes."]}}